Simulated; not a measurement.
{"material": "amorphous Sn₈₀In₁₂W₈ oxide", "nominal_atomic_percent": {"In": 3.97, "O": 66.89, "Sn": 26.49, "W": 2.65}, "how_its_cells_were_made": "The learned potential PET-MAD-S 1.6 cooled 6 melts of about 100 atoms (starting temperature 3300 to 3700 K) at 72 to 82 K/ps, with its pressure corrected to DFT's, to 45% of their starting temperature, and then to 300 K in a few ps. VASP, in r²SCAN+rVV10 without spin, then relaxed each glass's atoms and volume at 0 K. Springs kept the hot anions from pairing. So fast a quench leaves more disorder than a real glass has, and the composition may really crystallise or unmix.", "cell": "Number 6 of 6. One cell's values scatter about the glass's.", "atoms_in_the_cell": {"In": 4, "O": 67, "Sn": 26, "W": 3}, "structure": {"method": "A learned potential's quench, last relaxed in r²SCAN+rVV10 by our DFT code.", "cubic_cell_side_angstrom": 10.918, "positions_angstrom": {"In": [[9.97, 10.45, 0.31], [0.25, 5.98, 0.72], [0.81, 4.56, 8.49], [2.58, 1.79, 7.0]], "O": [[4.58, 5.44, 9.38], [5.69, 10.39, 9.65], [7.12, 0.2, 1.05], [7.28, 5.43, 10.62], [1.56, 6.2, 9.95], [0.4, 10.91, 2.17], [3.87, 3.63, 3.28], [6.49, 2.79, 4.73], [0.96, 9.49, 10.15], [2.11, 6.33, 1.81], [2.11, 8.4, 5.01], [8.93, 9.79, 2.17], [0.1, 3.7, 10.17], [10.26, 4.24, 1.41], [10.33, 3.01, 7.8], [5.43, 10.73, 4.1], [7.69, 4.31, 7.62], [3.69, 1.13, 8.69], [2.72, 6.81, 7.68], [5.44, 6.09, 6.35], [5.0, 5.22, 1.3], [2.62, 1.92, 1.5], [4.74, 8.04, 4.52], [8.04, 10.8, 4.34], [5.31, 3.55, 7.75], [9.37, 1.64, 0.61], [10.72, 0.3, 5.66], [2.78, 5.37, 5.67], [10.79, 5.91, 7.19], [6.11, 5.8, 3.68], [8.04, 6.88, 8.31], [8.76, 5.81, 3.03], [2.65, 4.06, 0.36], [0.63, 6.25, 4.38], [6.07, 0.91, 6.97], [5.58, 2.93, 10.81], [0.74, 8.47, 7.54], [3.49, 9.37, 8.92], [9.67, 0.23, 9.12], [3.45, 10.67, 6.32], [3.03, 0.63, 3.81], [10.43, 8.76, 4.11], [5.46, 1.86, 2.19], [9.72, 6.42, 10.24], [7.19, 8.33, 3.69], [2.58, 3.76, 8.01], [9.71, 1.98, 3.85], [3.47, 7.85, 10.76], [6.02, 9.23, 6.71], [5.43, 9.18, 1.49], [0.9, 3.53, 3.09], [3.76, 2.7, 5.59], [8.75, 8.91, 10.27], [7.78, 7.31, 1.23], [8.43, 1.53, 6.63], [1.21, 0.49, 7.96], [3.41, 10.54, 0.35], [10.74, 7.71, 1.76], [7.95, 6.89, 5.54], [7.7, 3.63, 2.09], [8.92, 9.39, 6.95], [6.11, 7.85, 10.15], [0.83, 1.28, 10.68], [9.33, 4.17, 5.31], [2.74, 9.11, 2.72], [1.14, 2.81, 5.77], [7.79, 2.71, 9.74]], "Sn": [[1.32, 7.72, 3.17], [6.85, 10.14, 2.74], [4.22, 3.2, 1.36], [3.93, 5.12, 7.42], [6.8, 2.77, 6.62], [9.04, 7.82, 2.89], [3.42, 5.91, 0.21], [10.13, 2.31, 5.88], [2.39, 0.03, 2.02], [0.94, 2.94, 1.01], [8.85, 5.68, 6.78], [7.3, 2.1, 0.8], [4.84, 1.87, 4.1], [1.95, 8.03, 9.14], [7.5, 10.52, 6.25], [2.22, 0.19, 9.7], [4.8, 10.5, 7.79], [10.59, 10.21, 7.51], [3.64, 9.71, 4.6], [2.3, 3.83, 4.48], [6.99, 5.51, 1.79], [1.37, 6.93, 6.14], [9.57, 3.95, 3.26], [6.31, 4.2, 9.4], [9.76, 2.19, 9.55], [10.02, 10.77, 3.77]], "W": [[6.15, 7.02, 4.96], [4.94, 9.1, 10.69], [8.15, 7.26, 10.08]]}}, "density": {"method": "The volume that VASP's r²SCAN+rVV10 gave after the learned potential's quench.", "known_error": "It was 4% from the measured density (root mean square) in 45 oxide glasses and dense films.", "g_per_cm3": 6.6}, "thermal_conductivity": {"method": "Calculated by the harmonic theory of Allen and Feldman, in r²SCAN+rVV10 without spin, by our plane-wave PAW DFT code. That relaxed the cell's atoms again at its volume, to 0.003 eV/Å, and found its force constants by perturbation theory, at 500 eV and Γ. They were interpolated to 4×4×4 wavevectors, with the long-ranged forces of the Born charges. A mode's diffusivity sums its couplings to the others by the heat flux, and we gave that sum's delta function a Gaussian's standard deviation of 1.1 meV, which is four spacings of the lower half of the modes. The modes have Bose–Einstein statistics, and the structure is frozen at every temperature. Anharmonicity, the long free paths of sound waves, any electrons' heat and a film's interfaces are left out.", "known_error": "It usually reads low, and it failed its check on films. For about 55 bulk oxide glasses at room temperature, it gave a median 0.8 of the measured value, and 0.65 to 1.1 for eight in ten. About a quarter of those were measured as diffusivities, which we multiplied by our own heat capacities. For 19 oxide and nitride films the median was 0.8 too, but that range was 0.5 to 1.6, and it predicted the changes between one laboratory's films no better than assuming none. In–Zn and In–Ga–Zn oxides read 0.45 to 0.75, and no oxide of Hf or Zr could be checked. Other temperatures are nearly unchecked, and the cold values can be much lower still, as Si₃N₄'s was at 100 K.", "at_300_k_w_per_m_k": 0.755, "along_x_y_and_z_at_300_k_w_per_m_k": [0.785, 0.713, 0.766], "by_temperature_w_per_m_k": {"100 K": 0.409, "150 K": 0.544, "200 K": 0.64, "250 K": 0.707, "300 K": 0.755, "400 K": 0.814, "500 K": 0.847, "600 K": 0.867}}, "dielectric_response": {"method": "Perturbation theory in r²SCAN+rVV10 by our DFT code, on a shifted 2×2×2 mesh, with the ions' part from the harmonic modes at Γ. One soft mode can dominate that part in a cell.", "known_error": "These weren't themselves checked against measurements. In 356 oxide cells both constants were a median 2% above those of a method in VASP, whose static constant erred by about 25% against measured oxides. That one was 1.6 to 1.8 times too high for five of nine films with much La or Zr, and only 0.4 to 0.6 of the four highest measured constants, those of Nb₂O₅, SrTa₂O₆, LaLuO₃ and a bismuth borate.", "electronic_dielectric_constant": 4.27, "static_dielectric_constant": 16.7, "mean_born_charges_e": {"In": 3.48, "O": -2.1, "Sn": 4.16, "W": 6.11}}, "run_times": ["r²SCAN+rVV10 relaxation, perturbation theory with a field and Allen–Feldman sums in our DFT code (100 atoms): 637 s on 16 vCPUs (AMD EPYC)."]}